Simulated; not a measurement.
{"formula": "CaInGe", "space_group": "C2/m", "property": "orbital make-up of the electronic states", "method": {"name": "r²SCAN, with Löwdin's projections of the states", "program": "our DFT code", "known_error": "In our tests on 61 crystals, our DFT code and VASP agreed within 0.05 eV on a centre and 1 point on a share nine times in ten, but another choice of orbitals often changes a share by 10 to 60% of itself, and typically moves a centre by 0.1 eV, or by 0.3 for an early metal's d and 0.7 for a metal's p."}, "notes": ["Our DFT code projects the states on free atoms' orbitals, made orthogonal by Löwdin's method, and our own script averages over energy, so counts and shares are approximate.", "A shell's centre is the mean energy of the middle 80% of its filled states, over all its element's atoms, and its marks are the means around their 10% and 90% points. Its count includes its share of the bonds, so a formally empty shell has one too.", "Energies are from the Fermi level, and states are counted down to −17 eV. A shell may have gaps between its marks, so its centre is a mean and needn't be a level. Weight in a distant band can pull a mark far out, and the centre too.", "Densities of states are of both spins, and are converged to about 5%, except beside narrow peaks and in dips. Those at the Fermi level are averaged over about 0.1 eV, so beside a steep edge they take in its tail.", "The rest of the states lies in shells that aren't named, such as most elements' outer s, or in no orbital, as between the atoms. Most metals' empty p shells aren't projected on, so their neighbours' counts and shares take in part of that weight.", "The empty d shell of Ca is projected on for the shares, and not for the counts.", "The d shell of Ca is wide enough to take in part of the neighbours' states, so its weight at the Fermi level can be too high.", "These states are calculated without spin–orbit coupling, which would split In 5p."], "caution": "The crystal's structure or ground state is in some doubt; see the notes after the results.", "structure": {"cell": {"a": 11.231, "b": 4.329, "c": 7.353, "beta": 124.65}, "sites": [["Ca", "4i", 0.0672, 0, 0.3278], ["In", "4i", 0.3373, 0, 0.9267], ["Ge", "4i", 0.3394, 0, 0.3144]], "relaxed_in": "r²SCAN", "starting_structure": "a calculated one from the Alexandria database"}, "values": {"filled_shells": {"In 5s": {"electrons_per_atom": 1.2, "centre_eV": -5.89, "lower_mark_eV": -9.9, "upper_mark_eV": -1.9}, "In 5p": {"electrons_per_atom": 2.2, "centre_eV": -3.68, "lower_mark_eV": -9.2, "upper_mark_eV": -1.1}, "Ge 4s": {"electrons_per_atom": 1.5, "centre_eV": -8.46, "lower_mark_eV": -10.4, "upper_mark_eV": -3.4}, "Ge 4p": {"electrons_per_atom": 3.3, "centre_eV": -2.83, "lower_mark_eV": -6.1, "upper_mark_eV": -0.9}}, "states_at_the_fermi_level_per_eV_per_atom": 0.23, "mean_states_per_eV_per_atom_in_ranges_from_the_fermi_level": {"−1.5 to 0 eV": 0.33, "−0.3 to 0 eV": 0.2, "0 to 0.3 eV": 0.32, "0 to 1.5 eV": 0.5}, "shares_at_the_fermi_level_percent": {"Ca 3d": 28, "Ge 4p": 23, "In 5p": 21, "In 5s": 13, "Ge 4s": 6, "the rest": 9}, "states_at_the_fermi_level_per_eV_per_atom_of_its_element": {"Ca 3d": 0.19, "In 5s": 0.09, "In 5p": 0.14, "Ge 4s": 0.037, "Ge 4p": 0.16}}, "ground_state": {"method": "r²SCAN", "program": "our DFT code", "energy_above_hull_meV_per_atom": 55, "magnetic_order": "none"}, "notes_on_the_results": {"notes": ["Within 1.5 eV of the Fermi level the density of states, per eV and atom and averaged over about 0.1 eV, is highest (0.64) at +1.30 eV. Within 1.5 eV of the Fermi level it is lowest (0.19) at −0.15 eV.", "The remaining notes are on the crystal's structure and ground state.", "Another structure of this formula, one built by analogy with a form of CaGaGe, in space group P6_3/mmc, lies 6 meV per atom below the crystal."]}, "run_times": {"this_property": ["Our DFT code, r²SCAN single point with density of states, 2 runs (6 atoms, 10×10×10 k-mesh, 18×18×18 k-mesh for the density of states): 39 to 49 s each on 16 vCPUs (AMD EPYC).", "Of these, the runs added for the analysis of the shells (methods run: r²SCAN) used 13 vCPU-minutes.", "Of these, the runs added for the analysis of the Fermi level (methods run: r²SCAN) used 10 vCPU-minutes.", "A calculation may also rest on runs that weren't added for it."]}}